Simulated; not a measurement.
{"formula": "C9H10N2O4", "space_group": "P-1", "property": "electric field gradients and quadrupole couplings", "method": {"name": "r²SCAN+rVV10", "program": "dft", "known_error": "In our tests on 74 crystals, 83 quadrupole couplings of various elements lay typically 10% from the measured ones, and within 25% four times in five, though small ones can be far off."}, "notes": ["The gradients are for atoms at rest. Vzz is the tensor's principal value of largest size. A coupling is the size of eQVzz/h, for the isotope's tabulated quadrupole moment Q (Stone, IAEA, INDC(NDS)-0833, 2021). A site's number counts its element's sites in the structure's order.", "Our tests had no ²H, and no ¹⁴N in a molecule. Where water or a CH₃, NH₃ or NH₄ group turns, a measured coupling is an average, and can be far smaller.", "The remaining notes are on the crystal's structure and ground state.", "In a crystal of molecules, the gap in r²SCAN+rVV10 was typically 35 to 45% narrower than by G₀W₀ in our tests."], "caution": "Some of these results are doubtful; see the notes after them.", "values": {"sites": {"C1": {"Vzz_1e21_V_per_m2": 1.87, "asymmetry": 0.69}, "C2": {"Vzz_1e21_V_per_m2": 2.71, "asymmetry": 0.4}, "C3": {"Vzz_1e21_V_per_m2": 2.76, "asymmetry": 0.73}, "C4": {"Vzz_1e21_V_per_m2": 3.76, "asymmetry": 0.22}, "C5": {"Vzz_1e21_V_per_m2": 3.8, "asymmetry": 0.12}, "C6": {"Vzz_1e21_V_per_m2": -1.18, "asymmetry": 0.96}, "C7": {"Vzz_1e21_V_per_m2": 3.26, "asymmetry": 0.04}, "C8": {"Vzz_1e21_V_per_m2": 3.57, "asymmetry": 0.88}, "C9": {"Vzz_1e21_V_per_m2": 1.06, "asymmetry": 0.45}, "H1": {"Vzz_1e21_V_per_m2": 2.84, "asymmetry": 0.1, "isotope": "2H", "quadrupole_coupling_size_MHz": 0.196, "highest_NQR_line_MHz": 0.152}, "H2": {"Vzz_1e21_V_per_m2": 2.64, "asymmetry": 0.06, "isotope": "2H", "quadrupole_coupling_size_MHz": 0.182, "highest_NQR_line_MHz": 0.139}, "H3": {"Vzz_1e21_V_per_m2": 2.87, "asymmetry": 0.02, "isotope": "2H", "quadrupole_coupling_size_MHz": 0.198, "highest_NQR_line_MHz": 0.15}, "H4": {"Vzz_1e21_V_per_m2": 2.86, "asymmetry": 0.03, "isotope": "2H", "quadrupole_coupling_size_MHz": 0.198, "highest_NQR_line_MHz": 0.15}, "H5": {"Vzz_1e21_V_per_m2": 2.78, "asymmetry": 0.04, "isotope": "2H", "quadrupole_coupling_size_MHz": 0.192, "highest_NQR_line_MHz": 0.146}, "H6": {"Vzz_1e21_V_per_m2": 3.32, "asymmetry": 0.17, "isotope": "2H", "quadrupole_coupling_size_MHz": 0.23, "highest_NQR_line_MHz": 0.182}, "H7": {"Vzz_1e21_V_per_m2": 2.77, "asymmetry": 0.03, "isotope": "2H", "quadrupole_coupling_size_MHz": 0.191, "highest_NQR_line_MHz": 0.145}, "H8": {"Vzz_1e21_V_per_m2": 2.65, "asymmetry": 0.05, "isotope": "2H", "quadrupole_coupling_size_MHz": 0.183, "highest_NQR_line_MHz": 0.14}, "H9": {"Vzz_1e21_V_per_m2": 2.13, "asymmetry": 0.19, "isotope": "2H", "quadrupole_coupling_size_MHz": 0.147, "highest_NQR_line_MHz": 0.117}, "H10": {"Vzz_1e21_V_per_m2": 2.87, "asymmetry": 0.02, "isotope": "2H", "quadrupole_coupling_size_MHz": 0.199, "highest_NQR_line_MHz": 0.15}, "O1": {"Vzz_1e21_V_per_m2": -21.4, "asymmetry": 0.76, "isotope": "17O", "quadrupole_coupling_size_MHz": 13.3, "highest_NQR_line_MHz": 3.65}, "O2": {"Vzz_1e21_V_per_m2": -21.3, "asymmetry": 0.8, "isotope": "17O", "quadrupole_coupling_size_MHz": 13.2, "highest_NQR_line_MHz": 3.6}, "O3": {"Vzz_1e21_V_per_m2": 12.6, "asymmetry": 0.18, "isotope": "17O", "quadrupole_coupling_size_MHz": 7.79, "highest_NQR_line_MHz": 2.32}, "O4": {"Vzz_1e21_V_per_m2": -12.6, "asymmetry": 0.5, "isotope": "17O", "quadrupole_coupling_size_MHz": 7.78, "highest_NQR_line_MHz": 2.23}, "N1": {"Vzz_1e21_V_per_m2": -1.88, "asymmetry": 0.61, "Vzz_axis": "at 60° to its shortest bond (to O)", "isotope": "14N", "quadrupole_coupling_size_MHz": 0.929, "highest_NQR_line_MHz": 0.839}, "N2": {"Vzz_1e21_V_per_m2": -6.85, "asymmetry": 0.43, "Vzz_axis": "at 89° to the line to its nearest atom, an H", "isotope": "14N", "quadrupole_coupling_size_MHz": 3.38, "highest_NQR_line_MHz": 2.9}}}, "structure": {"cell": {"a": 3.845, "b": 8.389, "c": 13.551, "alpha": 89.21, "beta": 86.44, "gamma": 81.41}, "sites": [["C", "2i", 0.0038, 0.4584, 0.1644], ["C", "2i", 0.0344, 0.3647, 0.6946], ["C", "2i", 0.0991, 0.5148, 0.7336], ["C", "2i", 0.1041, 0.7495, 0.2461], ["C", "2i", 0.1434, 0.5719, 0.1075], ["C", "2i", 0.1899, 0.7214, 0.1465], ["C", "2i", 0.2902, 0.7822, 0.72], ["C", "2i", 0.3271, 0.8416, 0.0822], ["C", "2i", 0.435, 0.8846, 0.6392], ["H", "2i", 0.034, 0.6538, 0.8688], ["H", "2i", 0.0392, 0.8437, 0.7528], ["H", "2i", 0.1401, 0.8614, 0.2797], ["H", "2i", 0.2203, 0.5479, 0.0303], ["H", "2i", 0.2505, 0.9124, 0.5813], ["H", "2i", 0.3167, 0.6017, 0.6087], ["H", "2i", 0.3176, 0.176, 0.3951], ["H", "2i", 0.4698, 0.7611, 0.7801], ["H", "2i", 0.4608, 0.0538, 0.0762], ["H", "2i", 0.4814, 0.9981, 0.6705], ["O", "2i", 0.0194, 0.789, 0.4411], ["O", "2i", 0.2889, 0.4064, 0.5403], ["O", "2i", 0.3682, 0.9761, 0.126], ["O", "2i", 0.3977, 0.8176, 0.9925], ["N", "2i", 0.1052, 0.3244, 0.5919], ["N", "2i", 0.239, 0.6273, 0.6803]], "relaxed_in": "r²SCAN+rVV10", "starting_structure": "a measured one from the Crystallography Open Database"}, "ground_state": {"method": "r²SCAN+rVV10", "program": "dft", "energy_above_hull_meV_per_atom": 300, "magnetic_order": "none"}, "notes_on_the_results": {"notes": ["By Löwdin's projections, N1's p orbital along the axis of Vzz holds 1.12 electrons, and the two across it 1.07 each on average; N2's p orbital along the axis of Vzz holds 1.57 electrons, and the two across it 1.24 each on average. These counts move charge from anions to cations, so they compare only between sites with like neighbours, and to about 0.03 electron. In our tests such counts followed large changes of a gradient, but not always those of about 10%.", "Where the asymmetry is near 1, Vzz's sign and axis say little.", "The remaining notes are on the crystal's structure and ground state.", "Its volume ends 5% smaller than in the measured structure from which it began. The calculation leaves out thermal and zero-point expansion."]}, "run_times": {"this_property": ["r²SCAN+rVV10 single point with electric field gradients (50 atoms, 96 k-points): 28 s on 16 vCPUs (Intel Xeon).", "r²SCAN+rVV10 single point (50 atoms, 96 k-points): 45 s on 16 vCPUs (Intel Xeon).", "Together these used 19 vCPU-minutes."]}}